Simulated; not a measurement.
{"formula": "NbNiAs2", "space_group": "Pnma", "property": "electron–phonon coupling and superconductivity", "method": {"name": "Harmonic phonons and their coupling to the electrons by linear response in r²SCAN, without spin–orbit coupling, and then the isotropic Eliashberg equations, with an assumed μ* of 0.13, the conventional value (arXiv:cond-mat/9604124), which we take at the phonons' root mean square energy", "program": "dft", "known_error": "In our tests on 39 superconductors it gave 0.3 to 5.5 times the measured transition temperature, and typically 1.3 times, on 20 its λ was typically 1.5 times the value inferred from experiment, and a few metals that hardly superconduct, or don't, got transitions of up to 12 K."}, "notes": ["The mesh of phonons stands for a supercell 11 Å wide. The electrons' smearing of 0.4 eV, with which the phonons were calculated, can hide a weak charge-density wave. For the sums over the Fermi surface, the phonons and their coupling were interpolated onto a much denser mesh.", "A transition temperature of zero means that none was found down to 0.1 K."], "caution": "Some of these results are doubtful; see the notes after them.", "values": {"electron_phonon_coupling_lambda": 0.3, "lambda_by_the_element_that_moves": {"Nb": 0.07, "Ni": 0.08, "As": 0.15}, "three_lowest_branches_share_of_lambda_percent": 13, "most_strongly_coupled_share_of_the_zone_that_gives_half_of_lambda_percent": 36, "superconducting_temperature_K": 0.0, "superconducting_temperature_at_other_mu_star_K": {"0.10": 0.11, "0.16": 0}, "superconducting_temperature_anisotropic_K": 0.0, "sommerfeld_coefficient_with_phonon_enhancement_mJ_per_K2_per_mol_of_formula_units": 4.4, "states_of_both_spins_at_fermi_level_per_eV_per_atom": 0.36, "plasma_energy_eV": 2.7, "root_mean_square_fermi_speed_1e6_m_per_s": 0.35, "coupling_weighted_logarithmic_mean_phonon_energy_meV": 19, "coupling_weighted_root_mean_square_phonon_energy_meV": 22, "lambda_times_mean_square_phonon_energy_meV2": 140, "phonon_energy_below_which_half_of_lambda_lies_meV": 19, "highest_phonon_energy_meV": 36}, "structure": {"cell": {"a": 5.611, "b": 3.5, "c": 12.578}, "sites": [["Nb", "4c", 0.0074, 0.25, 0.1711], ["Ni", "4c", 0.0191, 0.25, 0.4117], ["As", "4c", 0.1474, 0.25, 0.6907], ["As", "4c", 0.1999, 0.25, 0.9629]], "relaxed_in": "r²SCAN", "starting_structure": "a measured one from the Crystallography Open Database"}, "ground_state": {"method": "r²SCAN", "program": "dft", "energy_above_hull_meV_per_atom": 0, "magnetic_order": "none"}, "notes_on_the_results": {"notes": ["With an eighth of the points on the mesh for the Fermi surface, λ comes out within 1%. The full mesh's density of states is within 3% of the converged one. The phonons' own mesh wasn't refined. At q = (0, 0, 0.5), q = (0, 0.5, 0), q = (0, 0.5, 0.5), q = (0.5, 0, 0), q = (0.5, 0, 0.5) and q = (0.5, 0.5, 0.5) in the reciprocal axes of the cell that is given, where a distortion would double the primitive cell, the phonons are merely interpolated, so an instability there could be missed."]}, "run_times": {"this_property": ["r²SCAN single point (16 atoms, 40 k-points): 17 s on 4 vCPUs (Intel Xeon).", "r²SCAN single point (16 atoms, 360 k-points): 24 s on 16 vCPUs (Intel Xeon).", "r²SCAN relaxation (16 atoms, 160 k-points, 2 steps): 13 s on 16 vCPUs (Intel Xeon).", "r²SCAN DFPT electron–phonon coupling with its ground state, Boltzmann resistivity and Eliashberg equations (16 atoms, 162 k-points, 6-point q-mesh, 3,072-point fine k- and q-mesh): 1.8 h on 60 vCPUs (Intel Xeon).", "Together these used 106 vCPU-hours."]}}